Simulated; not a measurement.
{"formula": "BeO", "space_group": "P6_3mc", "property": "barrier to an ion's migration", "of": {"ion": "Be", "charge": 2, "mechanism": "interstitial", "path": "the easiest that leads in all three directions"}, "method": {"name": "r²SCAN in a supercell, on paths from nudged elastic bands in the learned potential PET-MAD", "program": "The DFT code, with UPET 0.3.1 and ASE 3.30 for the paths", "known_error": "For insulators' own interstitials we have compared only four barriers with measurements, and plain r²SCAN was 0.2 to 0.4 eV too low for F in three fluorites, and 0.06 for Ag in AgBr."}, "notes": ["The barrier is the least energy, above the lowest form of one isolated interstitial, at which the hops that were found join into one network in three directions. The energy to make the interstitial, its binding to other defects, and zero-point motion are left out.", "The potential's own values, the hops' lengths and the size corrections come from structures that the learned potential PET-MAD relaxed and DFT didn't. The potential was trained on r²SCAN, and has no notion of charge.", "Each energy has its own size correction, for the strain between the defect and its periodic copies, which the potential finds in a cell of 216 atoms.", "Fixed settings of the search for hops, unless a run says otherwise: BFGS relaxes the defect's forms to 0.015 eV/Å or for 150 steps, whichever comes first. A band starts with 5 to 9 images between its ends, and has springs of 1 eV/Å² and the improved tangent. FIRE moves it to 0.3 eV/Å or for 25 steps, and then, with its top image climbing and looser limits for the others, to 0.04 eV/Å or for 80 steps. A band that passes a resting place is split there. A top image that hasn't settled is then moved on its own, by BFGS. A hop is given up if its ends relax to other places, if over 0.12 eV/Å is left on its top image, or if an atom jumps over 2.2 Å between images. In a larger cell BFGS relaxes each form and saddle to 0.01 eV/Å or for 110 steps, with a saddle kept from moving along its band. Any band still running 120 minutes into the search is stopped, and so is any relaxation at 180 minutes.", "Fixed settings of DFT's correction of a hop: it takes up to 10 quasi-Newton steps, which start from the potential's force constants and move no atom over 0.2 Å. They end once the next is predicted to change the energy by under 0.02 eV, or 0.06 after the last that is allowed, and that change is added. A saddle whose first forces reach 0.15 eV/Å (rms) is also tested by a step off it, if any step is left.", "The remaining notes are on the crystal's structure and ground state.", "The gap in r²SCAN is typically 20 to 30% too narrow, by our tests."], "caution": "Some of these results are doubtful; see the notes after them.", "structure": {"cell": {"a": 2.69, "c": 4.37}, "sites": [["Be", "2b", "1/3", "2/3", 0], ["O", "2b", "1/3", "2/3", 0.3777]], "relaxed_in": "r²SCAN", "starting_structure": "a measured one from the Crystallography Open Database"}, "values": {"barrier_in_all_three_directions_eV": 0.35, "hops_calculated_in_DFT": [{"between": "form A and form B", "atoms_move_by_Å": [1.54, 1.48], "saddle_above_the_lowest_form_eV": 0.35}], "energy_above_the_lowest_form_eV": {"form A": 0.0, "form B": 0.03}, "neighbours_of_the_ion_that_moves_farthest": {"at_the_limiting_saddle": "3 O at 1.52 to 1.55 Å and 3 Be at 1.92 to 2.24 Å", "nearest_other_atom_there": "O at 2.19 Å", "nearest_O_there_had_they_not_moved": "1.47 to 1.60 Å"}, "size_correction_in_the_barrier_eV": -0.12, "by_the_learned_potential_alone": {"barrier_in_all_three_directions_eV": 0.52, "energies_along_the_limiting_hop_without_size_correction_eV": [0.0, 0.1, 0.34, 0.64, 0.44, 0.16, 0.08], "limiting_hop_bows_by_Å": 0.4}}, "ground_state": {"method": "r²SCAN", "program": "dft", "energy_above_hull_meV_per_atom": 0, "magnetic_order": "none"}, "notes_on_the_results": {"notes": ["The supercell has 72 atoms and repeats every 8.1 Å, with the crystal's lattice held. The interstitial is made by adding Be²⁺, against a uniform background charge, so no polaron goes with it.", "As the potential relaxes it, without DFT, the interstitial can rest in several forms. Form A is at (0.00, 0.00, 0.24), with 3 O at 1.58 Å and 6 Be at 2.06 to 2.10 Å. Form B, which is 0.05 eV higher, is a pair of Be atoms 2.13 Å apart, in place of one on a site of Be. Form C, which is 0.63 eV higher, is at (0.67, 0.33, 0.21), with 4 O at 1.47 to 1.62 Å and 1 Be at 1.70 Å.", "The path also needs 1 other kind of hop, with a lower saddle, which this calculation left to the potential.", "On the potential's interstitial and saddle, r²SCAN found forces of 0.13 eV/Å (rms). Relaxing them in r²SCAN moved atoms by up to 0.03 Å. That took 1 step for the interstitial and 1 step for the saddle.", "The easiest path takes 0.35 eV, by a calculation that rests partly on structures which only the potential relaxed.", "In the supercell the potential has 0.64 eV for the saddle that limits its own easiest path, and on the same structures, with no atom moved, a second potential, PET-OMat, has 1.02 eV.", "The search follows a limited number of forms and hops, and can miss a lower path. Of 12 candidate hops, 7 were followed to a saddle, and 4 of those proved to be several hops in a row."]}, "run_times": {"this_property": ["The learned potential PET-MAD, relaxations and nudged elastic bands for an interstitial's hops (73 atoms, at least 7 paths, minima and saddles relaxed again with 217 atoms): 11 min on 16 vCPUs (AMD EPYC).", "The learned potential PET-MAD, finite-difference Hessian to precondition DFT's steps, 3 runs (73 atoms): 49 to 56 s each on 4 vCPUs (Intel Xeon), summing to 2.7 min.", "r²SCAN single point, 6 runs (73 atoms, 1 k-point, charged cell): 10 to 12 s each on 4 vCPUs (AMD EPYC), summing to 64 s.", "Together these used 3.3 vCPU-hours."]}}